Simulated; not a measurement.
{"formula": "CdO", "space_group": "P6_3/m", "property": "spin–orbit splittings at the band edges", "method": {"name": "r²SCAN with spin–orbit coupling", "program": "dft", "known_error": "In our tests on 11 semiconductors with no atom heavier than tellurium, r²SCAN's split-off energies were typically 5% under the measured ones (in Carrier and Wei, arXiv:cond-mat/0403409), while its gaps are usually too narrow, and its spin splittings have had only one test against measurement (Sakano et al., arXiv:1205.3005)."}, "notes": ["The bands, and so the gap, were made self-consistent with spin–orbit coupling, with no atom moved.", "The crystal has an inversion, which with time reversal keeps every level twofold, so no band's spins are split.", "The remaining notes are on the crystal's structure and ground state.", "The gap of an oxide of Zn, Cd, In or tetravalent Sn in r²SCAN is often half the real one."], "values": {"r²SCAN_gap_without_the_coupling_eV": 0.5, "r²SCAN_gap_with_the_coupling_eV": 0.5, "valence_top_at": "Γ", "conduction_bottom_at": "Γ", "valence_spin_splitting_meV": 0, "valence_spin_splitting_coefficient_α_eV_Å": 0, "conduction_spin_splitting_meV": 0, "conduction_spin_splitting_coefficient_α_eV_Å": 0}, "measured": ["Measured on CdO (phase not stated): band gap 0.84 eV (indirect).", "Measured on CdO (Fm-3m): optical gap 2.1 eV (mostly optical gaps, may exceed electronic gap).", "Measured on CdO (Fm-3m): optical gap 2.3 eV."], "structure": {"cell": {"a": 8.582, "c": 3.698}, "sites": [["Cd", "6h", 0.0854, 0.407, 0.25], ["O", "6h", 0.0742, 0.6672, 0.25]], "relaxed_in": "r²SCAN", "starting_structure": "a calculated one from the Alexandria database"}, "ground_state": {"method": "r²SCAN", "program": "dft", "energy_above_hull_meV_per_atom": 167, "magnetic_order": "none"}, "notes_on_the_results": {"notes": ["Without the coupling, the valence edge at Γ has three levels within 279 meV. With it, the second pair of levels there lies 267 meV lower than the first, and the third 297 meV lower. The closest fit to one threefold level has a split-off energy of 48 meV. That doesn't count as a value, since unrelated levels can fit so small an energy by chance.", "Without the coupling, the conduction edge isn't a threefold level that lies clear of the other bands, so it gets no split-off energy.", "The remaining notes are on the crystal's structure and ground state.", "The crystal lies 167 meV per atom above another structure of this formula, a measured one (COD 9006671) in space group Fm-3m."]}, "run_times": {"this_property": ["r²SCAN+SOC single point with band energies (12 atoms, 128 k-points, with a search for the band edges over many further k-points): 25 s on 16 vCPUs (Intel Xeon)."]}}